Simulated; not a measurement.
{"formula": "Ti11Fe4Zn9", "space_group": "Cmmm", "property": "relaxed structure and formation energy", "method": {"name": "r²SCAN", "program": "dft", "known_error": "On magnetic metals in our tests, it missed measured formation enthalpies by 0.08 eV per atom and volumes by 2% on average. Its competing phases and elements may have used any of our builds. Put on one zero, their energies agreed within 0.13 meV per atom in nine of ten, but about one magnetic run in fifty ended in another state."}, "notes": ["A learned potential took the relaxation's first steps, and DFT finished it. No distortion of lower symmetry was looked for, except any that an order of spins or orbitals brings, so the crystal may be unstable against one.", "The hull is built from a list of measured and predicted phases of these elements, in the same method. Most of those were relaxed by a learned potential and then loosely by DFT, which in a few left the potential's cell as it was.", "In our tests the cohesive energies of 22 transition metals missed by 0.4 eV per atom on average, and a compound carries its elements' errors in proportion.", "The states at the Fermi level are averaged over about 0.1 eV.", "A label such as Ti1 counts that element's sites, in the structure's order.", "The formation energy is relative to ω-Ti (lower in r²SCAN than its usual form), ferromagnetic bcc Fe and hcp Zn.", "Our list of phases has no other structure of this formula, so none was compared.", "r²SCAN puts the magnetic metals Cr, Fe and Co too low in energy beside many of their compounds, so one that has been made can seem unstable, most of all where that element is among its competing phases. In our tests, the formation energies of CoSb, Co₂P, Zr₂Co, HfCo₂, FeGe, FeSi and Cr₃Si lay about 0.1 to 0.2 eV per atom above measured ones, but those of Pt's alloys with Cr or Fe (CrPt₃, FePt, FePt₃ and Fe₃Pt) lay about as far below.", "r²SCAN can give a metal moments that are too large, or that the real one lacks, and can choose the wrong order."], "values": {"formation_energy_eV_per_atom": -0.21, "energy_above_hull_meV_per_atom": 48, "cohesive_energy_eV_per_atom": 3.69, "band_gap_eV": 0.0, "states_at_fermi_level_per_eV_per_atom": 0.59, "unenhanced_sommerfeld_coefficient_mJ_per_K2_per_mol_of_atoms": 1.4, "density_g_per_cm3": 6.28, "volume_Å3_per_atom": 14.74, "magnetic_order": "ferromagnetic", "kind_of_order_is_decided_in_this_method": true, "net_moment_μB_per_formula_unit": 4.41, "dimensions_of_bonding": 3, "is_polar": false, "nearest_neighbours_Å": {"Ti–Fe": 2.38, "Fe–Zn": 2.62, "Zn–Zn": 2.62, "Ti–Zn": 2.69}, "neighbours": {"Ti1": "8 Zn at 2.71 Å and 4 Ti (2 at 2.94 and 2 at 2.98 Å) [cuboctahedron]", "Ti2 and Ti4": "4 Fe at 2.47 to 2.50 Å, 6 Zn at 2.82 to 2.88 Å and 2 Ti at 2.98 Å", "Ti3": "8 Zn (4 at 2.82 and 4 at 2.88 Å) and 5 Ti (1 at 2.94, 2 at 2.98 and 2 at 3.05 Å)", "Ti5": "2 Fe at 2.38 Å (78° apart), 6 Zn (2 at 2.69, 2 at 2.76 and 2 at 2.87 Å) and 4 Ti (2 at 2.98, 1 at 3.03 and 1 at 3.05 Å)", "Fe": "6 Ti (2 at 2.38, 2 at 2.47 and 2 at 2.50 Å) and 3 Zn (1 at 2.62, 1 at 2.63 and 1 at 2.70 Å)", "Zn1": "4 Fe at 2.70 Å, 8 Ti (4 at 2.85 and 4 at 2.88 Å) and 2 Zn at 2.98 Å", "Zn2 and Zn3": "3 Zn (1 at 2.62 and 2 at 2.98 Å), 1 Fe at 2.62 to 2.63 Å and 8 Ti at 2.69 to 2.88 Å [anticuboctahedron]"}, "shortest_distances_of_other_pairs_Å": {"Fe–Fe": 2.98}, "lowest_mixture_of_other_formulas": [{"formula": "TiZn", "space_group": "P4/mmm", "share_of_atoms": 0.417, "formation_energy_eV_per_atom": -0.263, "structure_is_by_analogy": true}, {"formula": "TiFe", "space_group": "Pm-3m", "share_of_atoms": 0.333, "formation_energy_eV_per_atom": -0.228, "structure_is_from": "the Materials Project"}, {"formula": "TiZn2", "space_group": "P6_3/mmc", "share_of_atoms": 0.25, "formation_energy_eV_per_atom": -0.29, "structure_is_from": "the Materials Project"}], "energy_above_that_mixture_meV_per_atom": 48}, "structure": {"cell": {"a": 12.562, "b": 18.874, "c": 2.983}, "sites": [["Ti", "2a", 0, 0, 0], ["Ti", "4g", 0.3062, 0, 0], ["Ti", "4i", 0, 0.1558, 0], ["Ti", "4i", 0, 0.3694, 0], ["Ti", "8p", 0.2419, 0.1698, 0], ["Fe", "8q", 0.151, 0.3979, 0.5], ["Zn", "2c", 0.5, 0, 0.5], ["Zn", "8q", 0.1045, 0.2618, 0.5], ["Zn", "8q", 0.1466, 0.0695, 0.5]], "relaxed_in": "r²SCAN", "before_relaxation": {"source": "a calculated one from the Alexandria database", "space_group": "Cmmm", "cell": {"a": 12.729, "b": 18.949, "c": 2.951}, "sites": [["Ti", "2a", 0, 0, 0], ["Ti", "4g", 0.3082, 0, 0], ["Ti", "4i", 0, 0.1538, 0], ["Ti", "4i", 0, 0.3698, 0], ["Ti", "8p", 0.2436, 0.1708, 0], ["Fe", "8q", 0.1512, 0.3971, 0.5], ["Zn", "2c", 0.5, 0, 0.5], ["Zn", "8q", 0.1031, 0.26, 0.5], ["Zn", "8q", 0.1471, 0.0699, 0.5]]}}, "run_times": {"relaxation_and_ground_state": ["The learned potential PET-OMat, first guess at the structure, which DFT may not use (24 atoms): 8 s on 4 vCPUs (Intel Xeon).", "r²SCAN single point (24 atoms, 32 k-points, spin-polarised): 3.8 min on 4 vCPUs (Intel Xeon).", "r²SCAN single point, 16 runs (spin-polarised, light settings): from 1.7 min (24 atoms, 126 k-points) to 10 min (48 atoms, 80 k-points) on 16 vCPUs (Intel Xeon), summing to 88 min.", "r²SCAN relaxation, 3 runs (24 atoms, spin-polarised): from 74 s (240 k-points, 4 steps) to 3.0 min (126 k-points, 8 steps) on 16 vCPUs (Intel Xeon), summing to 6.3 min.", "r²SCAN single point, 42 runs: from 25 s (24 atoms, 168 k-points, light settings) to 10 min (24 atoms, 168 k-points, spin-polarised, light settings) on 16 vCPUs, summing to 1.8 h.", "r²SCAN single point with band energies (24 atoms, 240 k-points, bands at 129 k-points, spin-polarised): 2.3 min on 16 vCPUs (Intel Xeon).", "Together these used 55 vCPU-hours."]}}